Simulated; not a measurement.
{"formula": "Mg4RhIrIn2", "space_group": "P-6m2", "property": "relaxed structure and formation energy", "method": {"name": "r²SCAN", "program": "dft", "known_error": "On alloys and other crystals with few anions or none in our tests, it missed measured formation enthalpies by 0.05 eV per atom and volumes by 1.5% on average. Its competing phases and elements may have used any of our builds. Put on one zero, their energies agreed within 0.13 meV per atom in nine of ten, but about one magnetic run in fifty ended in another state."}, "notes": ["A learned potential took the relaxation's first steps, and DFT finished it. No distortion of lower symmetry was looked for, except any that an order of spins or orbitals brings, so the crystal may be unstable against one.", "The values with spin–orbit coupling rest on a further run, with no atom moved. All the others leave it out.", "The hull is built from a list of measured and predicted phases of these elements, in the same method. Most of those were relaxed by a learned potential and then loosely by DFT, which in a few left the potential's cell as it was.", "In our tests the cohesive energies of 22 transition metals missed by 0.4 eV per atom on average, and a compound carries its elements' errors in proportion.", "The states at the Fermi level are averaged over about 0.1 eV.", "A label such as Mg1 counts that element's sites, in the structure's order.", "The formation energy is relative to hcp Mg, fcc Rh, fcc Ir and tetragonal In.", "Our list of phases has no other structure of this formula, so none was compared."], "values": {"formation_energy_eV_per_atom": -0.39, "energy_above_hull_meV_per_atom": 13, "cohesive_energy_eV_per_atom": 3.42, "band_gap_eV": 0.0, "states_at_fermi_level_per_eV_per_atom": 0.51, "unenhanced_sommerfeld_coefficient_mJ_per_K2_per_mol_of_atoms": 1.2, "density_g_per_cm3": 6.72, "volume_Å3_per_atom": 19.21, "magnetic_order": "none", "formation_energy_with_spin_orbit_eV_per_atom": -0.386, "band_gap_with_spin_orbit_eV": 0.0, "states_at_fermi_level_with_spin_orbit_per_eV_per_atom": 0.47, "dimensions_of_bonding": 3, "is_polar": false, "nearest_neighbours_Å": {"Ir–In": 2.67, "Rh–In": 2.67, "Mg–Ir": 2.71, "Mg–Rh": 2.73}, "neighbours": {"Mg1": "1 Rh at 2.73 Å, 4 Mg (1 at 2.84 and 3 at 2.96 Å), 3 In at 3.02 Å and 3 Ir at 3.02 Å", "Mg2": "1 Ir at 2.71 Å, 4 Mg (1 at 2.88 and 3 at 2.96 Å), 3 Rh at 3.03 Å and 3 In at 3.03 Å", "Rh": "3 In at 2.67 Å and 8 Mg (2 at 2.73 and 6 at 3.03 Å)", "Ir": "3 In at 2.67 Å and 8 Mg (2 at 2.71 and 6 at 3.02 Å)", "In1": "3 Rh at 2.67 Å and 6 Mg at 3.03 Å", "In2": "3 Ir at 2.67 Å and 6 Mg at 3.02 Å"}, "lowest_mixture_of_other_formulas": [{"formula": "Mg2IrIn", "space_group": "P6_3/mmc", "share_of_atoms": 0.5, "formation_energy_eV_per_atom": -0.379, "structure_is_from": "OQMD"}, {"formula": "Mg3RhIn", "space_group": "Cmcm", "share_of_atoms": 0.312, "formation_energy_eV_per_atom": -0.377, "structure_is_by_analogy": true}, {"formula": "MgRhIn", "space_group": "P4_2/mmc", "share_of_atoms": 0.188, "formation_energy_eV_per_atom": -0.513, "structure_is_from": "Alexandria"}], "energy_above_that_mixture_meV_per_atom": 13}, "structure": {"cell": {"a": 4.625, "c": 8.297}, "sites": [["Mg", "2g", 0, 0, 0.329], ["Mg", "2h", "1/3", "2/3", 0.1736], ["Rh", "1a", 0, 0, 0], ["Ir", "1d", "1/3", "2/3", 0.5], ["In", "1e", "2/3", "1/3", 0], ["In", "1f", "2/3", "1/3", 0.5]], "relaxed_in": "r²SCAN", "before_relaxation": {"source": "a calculated one from the Open Quantum Materials Database", "space_group": "P-6m2", "cell": {"a": 4.655, "c": 8.348}, "sites": [["Mg", "2g", 0, 0, 0.3278], ["Mg", "2h", "1/3", "2/3", 0.1744], ["Rh", "1a", 0, 0, 0], ["Ir", "1d", "1/3", "2/3", 0.5], ["In", "1e", "2/3", "1/3", 0], ["In", "1f", "2/3", "1/3", 0.5]]}}, "notes_on_the_results": {"notes": ["No moments survive from a start with parallel spins."]}, "run_times": {"relaxation_and_ground_state": ["The learned potential PET-MAD, first guess at the structure, which DFT may not use (8 atoms): 11 s on 4 vCPUs (AMD EPYC).", "r²SCAN single point, 4 runs (8 atoms): from 9 s (320 k-points, light settings) to 16 s (320 k-points, spin-polarised, light settings) on 4 vCPUs (AMD EPYC), summing to 51 s.", "r²SCAN relaxation (8 atoms, 320 k-points, 5 steps): 15 s on 4 vCPUs (AMD EPYC).", "r²SCAN single point with band energies (8 atoms, 405 k-points, bands at 128 k-points): 24 s on 4 vCPUs (AMD EPYC).", "r²SCAN single point with density of states (8 atoms, 196 k-points, 1,568-point k-mesh for the density of states): 20 s on 4 vCPUs (AMD EPYC).", "r²SCAN+SOC single point with density of states (8 atoms, 196 k-points, 1,568-point k-mesh for the density of states): 21 s on 16 vCPUs (AMD EPYC).", "Together these used 14 vCPU-minutes."]}}